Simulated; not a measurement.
{"formula": "NaMgH3", "space_group": "Pnma", "property": "electric field gradients and quadrupole couplings", "method": {"name": "r²SCAN", "program": "dft", "known_error": "In our tests on 74 crystals, 83 quadrupole couplings of various elements lay typically 10% from the measured ones, and within 25% four times in five, though small ones can be far off."}, "notes": ["The gradients are for atoms at rest. Vzz is the tensor's principal value of largest size. A coupling is the size of eQVzz/h, for the isotope's tabulated quadrupole moment Q (Stone, IAEA, INDC(NDS)-0833, 2021). A site's number counts its element's sites in the structure's order.", "Our tests had no ²H.", "The remaining notes are on the crystal's structure and ground state.", "The gap in r²SCAN is typically 20 to 30% too narrow, by our tests."], "structure": {"cell": {"a": 5.414, "b": 7.604, "c": 5.333}, "sites": [["Na", "4c", 0.0317, 0.25, 0.494], ["Mg", "4a", 0, 0, 0], ["H", "4c", -0.0245, 0.25, 0.92], ["H", "8d", 0.2074, 0.5418, 0.7062]], "relaxed_in": "r²SCAN", "starting_structure": "a measured one, of the deuterated compound, from the Crystallography Open Database"}, "values": {"sites": {"Na": {"Vzz_1e21_V_per_m2": -0.45, "asymmetry": 0.69, "Vzz_axis": "at 44° to the line to its nearest atom, an H", "isotope": "23Na", "quadrupole_coupling_size_MHz": 1.12, "highest_NQR_line_MHz": 0.606}, "Mg": {"Vzz_1e21_V_per_m2": 0.107, "asymmetry": 0.49, "isotope": "25Mg", "quadrupole_coupling_size_MHz": 0.514, "highest_NQR_line_MHz": 0.148}, "H1": {"Vzz_1e21_V_per_m2": 0.54, "asymmetry": 0.2, "isotope": "2H", "quadrupole_coupling_size_MHz": 0.037, "highest_NQR_line_MHz": 0.03}, "H2": {"Vzz_1e21_V_per_m2": 0.54, "asymmetry": 0.2, "isotope": "2H", "quadrupole_coupling_size_MHz": 0.038, "highest_NQR_line_MHz": 0.03}}}, "ground_state": {"method": "r²SCAN", "program": "dft", "energy_above_hull_meV_per_atom": 0, "magnetic_order": "none"}, "run_times": {"this_property": ["r²SCAN single point with electric field gradients (20 atoms, 200 k-points): 8 s on 4 vCPUs (AMD EPYC)."]}}